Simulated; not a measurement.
{"material": "amorphous Al₅₉Y₂₂Ta₁₉ oxide", "family": "amorphous high-κ oxides", "design": {"base": "Al", "second": "Ta", "second_percent": 19, "third": "Y", "third_percent": 22, "fourth": null, "fourth_percent": 0, "nitrogen": 0}, "nominal_atomic_percent": {"Al": 21.93, "O": 62.83, "Ta": 7.06, "Y": 8.18}, "method": "One cell of this glass, which learned potentials quenched from the melt and DFT then relaxed. One cell's values scatter about the glass's. Springs kept the hot anions from pairing. So fast a quench leaves more disorder than a real glass has, and the composition may really crystallise or unmix. VASP then calculated the cells in r²SCAN+rVV10 at one k-point, without spin. A cell counts as relaxed if no force is over 0.15 eV/Å. A learned potential proposes how the ions follow a strain or a field, and directions in which it slides are pinned. That can leave one cell's modulus a fifth too high. The moduli are Voigt's averages, an upper bound. Neighbours are counted within 1.32 times the cation's usual distance to its three nearest anions, and their means are over the cations. The mean bond length averages each kind of bond's median. The formation energy is from the elements' crystals and molecules, whose runs had their own cutoff and k-meshes, with no correction. The electrons' responses are plain r²SCAN's. The spectrum is of independent electrons on a finer mesh, with the empty bands raised by HSE06's shift. Tauc's line is fitted where α is 30,000 to 200,000 per cm, and no gap is given where it ends well below the cells' lowest transitions. The index is at 633 nm, from ε∞ in a finite field, with that spectrum's dispersion.", "check_against_measurements": {"summary": "Against measurements on dense films and bulk glasses of oxides and oxynitrides, this method's mean error, and its root-mean-square error in a change, were: density 1% low and 5% (45 cases); Young's modulus 18% low and 21% (29 cases); index 1% high and 3% (34 cases); dielectric constant κ 3% low and 37% (76 cases); Tauc gap 13% low and 23% (31 cases, and 1 with no value). Over amorphous materials of all sorts, they were 1% high and 2% for 50 bond lengths, and 1% high and 13% for 53 coordination numbers. No formation energy or thermal conductivity was compared.", "properties": {"density": {"bar": "met", "least_change_taken_as_resolved": "12%"}, "Young's modulus": {"bar": "missed, with an error in a change of 21% (23% among films), against a bar of 11% and 64% for predicting no change", "least_change_taken_as_resolved": "26%"}, "refractive index": {"bar": "missed, with an error in a change of 4.1% among films, against a bar of 3.5% and 19% for predicting no change", "least_change_taken_as_resolved": "7%"}, "dielectric constant κ": {"bar": "missed, with an error in a change of 37% (45% among films), against a bar of 15% and 90% for predicting no change", "least_change_taken_as_resolved": "57%"}, "Tauc gap": {"bar": "missed, with an error in a change of 23%, against a bar of 9% and 39% for predicting no change", "least_change_taken_as_resolved": "26%"}, "mean bond length": {"bar": "missed, with an error in a change of 2.7% among films, against a bar of 2% and 22% for predicting no change", "least_change_taken_as_resolved": "4%"}, "mean coordination number": {"bar": "missed, with an error in a change of 13% (15% among films), against a bar of 10% and 69% for predicting no change", "least_change_taken_as_resolved": "17%"}}}, "atoms_in_the_cell": {"Al": 22, "O": 64, "Ta": 7, "Y": 9}, "density_g_per_cm3": 4.898, "youngs_modulus_gpa": 135.314, "mean_coordination": 5.211, "mean_bond_length_angstrom": 1.991, "formation_energy_ev_per_atom": -3.358, "bulk_modulus_gpa": 113.204, "shear_modulus_gpa": 52.012, "failures": [], "structure_from_the_learned_potential": {"cubic_cell_side_angstrom": 10.772, "positions_angstrom": {"Al": [[5.66, 4.716, 10.658], [7.003, 6.328, 8.481], [2.849, 3.894, 6.072], [9.271, 4.56, 4.165], [3.787, 6.472, 1.762], [9.472, 5.451, 6.688], [9.635, 1.292, 4.093], [10.672, 2.61, 6.611], [5.449, 1.455, 4.988], [9.716, 9.186, 4.565], [10.256, 8.033, 0.287], [6.492, 5.692, 2.815], [7.19, 10.198, 3.792], [0.143, 2.139, 10.502], [3.685, 9.727, 10.086], [8.796, 10.635, 10.299], [2.072, 3.99, 8.483], [7.503, 7.324, 5.422], [7.349, 9.093, 8.307], [0.734, 6.696, 8.41], [3.88, 6.579, 9.221], [4.631, 3.614, 2.58]], "O": [[7.275, 2.412, 8.929], [1.003, 1.851, 1.231], [2.754, 0.054, 3.448], [6.365, 2.228, 6.262], [6.232, 6.711, 4.35], [5.468, 2.616, 3.683], [10.095, 5.294, 8.626], [6.968, 10.23, 10.023], [2.566, 2.895, 4.682], [7.817, 1.041, 3.892], [7.827, 4.971, 7.537], [0.019, 7.913, 4.034], [4.358, 5.991, 0.138], [9.694, 2.586, 8.146], [4.991, 8.918, 0.482], [1.137, 1.225, 6.72], [9.777, 3.952, 5.772], [10.483, 9.256, 6.139], [8.77, 6.155, 5.193], [8.864, 10.11, 8.478], [4.705, 0.462, 9.571], [3.963, 1.042, 5.944], [7.992, 8.917, 4.738], [5.401, 1.354, 1.229], [6.369, 10.186, 7.342], [0.05, 7.959, 9.436], [0.047, 5.172, 3.447], [9.587, 2.883, 3.251], [6.821, 9.612, 2.201], [8.007, 1.273, 0.489], [5.573, 10.574, 4.329], [4.046, 8.293, 9.027], [5.078, 3.145, 9.983], [10.004, 6.536, 1.213], [7.769, 4.632, 3.272], [2.936, 10.494, 0.778], [5.3, 5.749, 8.521], [0.714, 1.377, 3.969], [4.005, 5.161, 5.672], [9.857, 10.401, 3.358], [2.099, 6.035, 1.815], [3.556, 3.466, 7.663], [9.563, 1.35, 5.839], [8.867, 9.091, 0.469], [2.251, 9.72, 5.743], [10.483, 0.464, 10.144], [7.376, 7.581, 7.175], [1.801, 8.023, 7.596], [4.051, 7.825, 2.891], [6.024, 4.154, 1.521], [3.171, 3.234, 1.789], [7.304, 4.999, 9.966], [7.156, 7.749, 9.572], [6.733, 6.883, 1.529], [2.509, 10.376, 8.861], [0.131, 6.553, 6.693], [0.744, 8.52, 1.468], [9.68, 3.395, 10.759], [4.504, 8.006, 5.994], [1.247, 3.912, 6.919], [4.592, 5.389, 2.985], [2.257, 6.926, 4.621], [2.253, 5.743, 8.909], [1.539, 2.85, 9.659]], "Ta": [[4.23, 6.787, 4.702], [8.839, 3.958, 9.208], [0.535, 6.775, 2.514], [6.831, 8.513, 0.633], [1.218, 8.012, 5.823], [2.224, 0.862, 5.159], [6.235, 1.316, 10.33]], "Y": [[4.491, 10.012, 2.418], [7.516, 2.583, 2.369], [4.146, 9.808, 7.228], [1.023, 10.612, 2.103], [1.201, 3.283, 2.898], [0.518, 10.088, 8.213], [7.946, 1.059, 7.178], [3.17, 1.859, 0.09], [5.683, 3.642, 7.725]]}}, "structure_relaxed_by_dft": {"cubic_cell_side_angstrom": 10.77, "positions_angstrom": {"Al": [[5.663, 4.709, 10.661], [6.998, 6.328, 8.477], [2.848, 3.897, 6.069], [9.265, 4.563, 4.173], [3.788, 6.456, 1.754], [9.477, 5.456, 6.688], [9.64, 1.29, 4.096], [10.672, 2.612, 6.618], [5.448, 1.454, 4.993], [9.714, 9.182, 4.559], [10.251, 8.017, 0.297], [6.489, 5.684, 2.816], [7.186, 10.193, 3.793], [0.134, 2.143, 10.497], [3.685, 9.722, 10.088], [8.789, 10.629, 10.302], [2.063, 3.994, 8.48], [7.504, 7.326, 5.419], [7.348, 9.092, 8.306], [0.736, 6.7, 8.409], [3.881, 6.575, 9.211], [4.634, 3.6, 2.581]], "O": [[7.278, 2.417, 8.925], [1.002, 1.853, 1.225], [2.747, 0.025, 3.46], [6.371, 2.225, 6.262], [6.234, 6.711, 4.349], [5.472, 2.607, 3.685], [10.109, 5.291, 8.62], [6.97, 10.224, 10.023], [2.568, 2.897, 4.68], [7.825, 1.032, 3.896], [7.845, 4.981, 7.542], [0.018, 7.909, 4.041], [4.366, 5.981, 0.129], [9.708, 2.577, 8.157], [4.991, 8.918, 0.477], [1.146, 1.238, 6.726], [9.771, 3.95, 5.778], [10.473, 9.255, 6.135], [8.77, 6.154, 5.191], [8.864, 10.107, 8.478], [4.709, 0.443, 9.564], [3.966, 1.05, 5.941], [7.99, 8.913, 4.731], [5.386, 1.357, 1.23], [6.365, 10.184, 7.339], [0.038, 7.951, 9.441], [0.043, 5.168, 3.452], [9.585, 2.882, 3.255], [6.823, 9.605, 2.204], [7.998, 1.271, 0.486], [5.572, 10.575, 4.329], [4.031, 8.291, 9.031], [5.076, 3.144, 9.982], [10.005, 6.524, 1.225], [7.76, 4.625, 3.288], [2.94, 10.494, 0.782], [5.292, 5.762, 8.49], [0.717, 1.388, 3.965], [3.992, 5.169, 5.659], [9.867, 10.4, 3.353], [2.107, 6.006, 1.813], [3.553, 3.473, 7.663], [9.574, 1.346, 5.842], [8.865, 9.083, 0.474], [2.232, 9.734, 5.768], [10.477, 0.459, 10.16], [7.371, 7.583, 7.17], [1.795, 8.024, 7.604], [4.057, 7.817, 2.875], [6.026, 4.147, 1.522], [3.173, 3.228, 1.788], [7.288, 5.003, 9.953], [7.156, 7.746, 9.566], [6.743, 6.875, 1.531], [2.499, 10.381, 8.875], [0.134, 6.559, 6.69], [0.747, 8.509, 1.469], [9.667, 3.395, 10.769], [4.489, 8.024, 5.985], [1.246, 3.912, 6.913], [4.596, 5.38, 2.982], [2.247, 6.939, 4.586], [2.255, 5.743, 8.909], [1.532, 2.86, 9.66]], "Ta": [[4.226, 6.796, 4.689], [8.837, 3.955, 9.206], [0.553, 6.769, 2.526], [6.833, 8.508, 0.633], [1.215, 8.02, 5.821], [2.216, 0.875, 5.156], [6.227, 1.321, 10.326]], "Y": [[4.491, 10.018, 2.415], [7.522, 2.585, 2.379], [4.142, 9.826, 7.234], [1.029, 10.612, 2.092], [1.201, 3.295, 2.883], [0.515, 10.086, 8.208], [7.949, 1.059, 7.173], [3.171, 1.864, 0.083], [5.682, 3.651, 7.711]]}}, "run_times": ["melt and quench on the learned potential PET-MAD-S 1.6 (with VASP's single points, to correct its pressure), 6 runs (97 to 102 atoms): 5,419 to 6,479 s each on 4 vCPUs (AMD EPYC).", "r²SCAN+rVV10 relaxation in VASP, 6 runs (97 to 102 atoms): 218 to 726 s each on 16 vCPUs (AMD EPYC, Intel Xeon).", "r²SCAN response to a field in VASP, 4 runs (97 to 102 atoms): 1,010 to 2,643 s each on 16 vCPUs (AMD EPYC, Intel Xeon).", "r²SCAN+rVV10 force constants in VASP, 4 runs (97 to 102 atoms): 568 to 1,007 s each on 16 vCPUs (AMD EPYC).", "r²SCAN+rVV10 elastic constants in VASP, 6 runs (97 to 102 atoms): 800 to 1,006 s each on 16 vCPUs (AMD EPYC).", "HSE06 levels in VASP, 4 runs (97 to 102 atoms): 146 to 179 s each on 16 vCPUs (AMD EPYC, Intel Xeon).", "r²SCAN optical spectrum in VASP, 4 runs (97 to 102 atoms): 421 to 939 s each on 16 vCPUs (AMD EPYC, Intel Xeon)."]}